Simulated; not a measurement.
{"material": "amorphous SiO₂/largely crystalline HfO₂ with an oxide layer of 75% Eu and 25% Pr", "family": "dipole layers between amorphous silica and largely crystalline hafnia", "design": {"dopant": "Eu", "codopant": "Pr", "share": 25}, "added_cations_1e14_per_cm2": {"Eu": 5.44, "Pr": 1.81}, "method": "Learned potentials made this structure. NEP89 quenched the two films, and PET-MAD relaxed them, and then, with every mass set to 25 u, melted the middle of the stack at 5000 K, held it at 3200 K for 4.5 ps, cooled it to 1400 K in 9 ps and then to 100 K, and relaxed it. r²SCAN in VASP at 420 eV (PAW, Γ point, dipole correction) then relaxed it for up to 12 steps, towards 0.12 eV/Å. Atoms tagged 0 stayed where the potentials put them, and those tagged 2 moved as one body. A threshold shift is the vacuum step of a blank, which is the same stack with a layer of HfO₂, less this stack's. The learned potential is poor for open 4f shells, so it melted Y in place of Eu, and only the DFT relaxation tells the two apart. There Eu is trivalent, with its 4f electrons held in the core, so their levels are left out of the gap. The learned potential is poor for open 4f shells, so it melted La in place of Pr, and only the DFT relaxation tells the two apart. There Pr is trivalent, with its 4f electrons held in the core, so their levels are left out of the gap. Our DFT code has no PAW file of Eu, Gd or Yb with 4f in the core, so VASP calculated these cells. The undoped ones are our DFT code's.", "check_against_measurements": "This method missed its check: for six elements, differences between mean shifts were 0.32 V off, where 0.25 was allowed and predicting no change gives 0.44. That supports a large change's direction, and not its size. The other quantities are unchecked. No measured shift was compared for Eu. No measured shift was compared for Pr.", "limits": "There is no silicon channel, gate metal or fixed charge, and the layer was put at the interface by hand. The potentials have no explicit long-range electrostatics. PET-MAD's energies favour large dipoles more than r²SCAN's do, so it probably exaggerates differences between layers. The slab's free faces can set its gap. The melt's height is fixed by an assumed volume for each oxide, which the added thickness mostly repeats.", "note": "This is one small glass. Its step scatters from glass to glass by 0.6 to 1.2 V, depending on the layer, so only the mean of many is a prediction. A state's shares are of its weight inside VASP's PAW spheres, and another division would give other shares.", "caution": "Some of these results are doubtful; see the notes after them.", "zero_of_the_shifts": "The blank only adds HfO₂ to HfO₂, which should shift nothing, yet its vacuum step lies 0.26 ± 0.05 V from that of the stack with no layer, for an unknown cause. So the zero of these shifts is unsure by about that much, and those from the blank were mostly more negative than the measured ones.", "threshold_shift_of_all_cells_V": {"mean": -0.383, "standard_error": 0.066, "cells": 128, "mean_from_the_stack_with_no_layer": -0.118}, "r2SCAN": {"vacuum_step_hafnia_less_silica_eV": -1.031, "slab_gap_eV": 3.53, "highest_filled_state_shares": {"Si": 0.0, "O": 0.98, "Hf": 0.0, "Eu": 0.01, "Pr": 0.01}, "lowest_empty_state_shares": {"Si": 0.0, "O": 0.13, "Hf": 0.84, "Eu": 0.02, "Pr": 0.01}, "threshold_shift_V": 0.634, "largest_force_left_eV_per_angstrom": 0.051, "dopants": {"Eu": {"effective_coordination_number": 5.72, "oxygen_bond_angstrom": 2.311, "share_of_its_oxygens_on_Si": 0.62, "share_of_its_oxygens_on_Hf": 0.55}, "Pr": {"effective_coordination_number": 5.95, "oxygen_bond_angstrom": 2.475, "share_of_its_oxygens_on_Si": 0.69, "share_of_its_oxygens_on_Hf": 0.46}}, "Si_O_Si_bridges": 40, "oxygens_on_one_Si": 18, "O_O_bonds": 0}, "structure_from_the_learned_potentials": {"cell_angstrom": [10.5, 10.5, 30.0], "elements": "Si O O Si Si Si Si O O Si Si O Si O O O O O O Si O O Si O O O O Si O Si O Si O O O O O O Si O O O Si O Si O Si Si O Si O Si Si O O Si O O O O O O O Si O Si O O O O O O O O O O Hf O O O O O O Hf Hf O Hf Hf Hf Hf O Hf O O Hf Hf Hf O O O O O O Hf Hf O O O O O O O Hf O O Hf O O O O O Hf O Hf O O O O O O O Hf O Hf O Hf Hf O O O Hf O Hf Hf O O Eu O O Eu O O Eu O O O O Pr O Eu Pr Eu O Eu", "tags": "11100111110010101000110110011010100010101011100001110010100110110111010111121121121111111211121121112122112111212211122121112212122112112111221111111111111111111111", "positions_angstrom": [[8.274, 8.624, 16.491], [3.218, 5.348, 9.989], [4.035, 9.168, 13.079], [3.596, 3.694, 6.51], [5.059, 10.08, 8.33], [8.382, 4.737, 11.69], [3.14, 6.368, 11.276], [8.976, 10.197, 12.1], [9.298, 3.575, 17.576], [3.72, 8.482, 14.472], [6.963, 6.134, 8.098], [6.933, 4.547, 8.388], [10.068, 9.594, 11.006], [4.485, 0.013, 5.12], [8.146, 3.441, 12.681], [4.47, 0.942, 7.634], [6.822, 4.349, 14.7], [0.477, 1.61, 7.777], [4.698, 9.013, 7.183], [1.615, 8.083, 6.969], [5.102, 3.033, 12.516], [10.254, 5.976, 9.229], [4.222, 6.594, 6.463], [2.056, 8.669, 14.858], [8.465, 4.023, 10.266], [10.227, 4.294, 7.12], [6.672, 10.283, 8.497], [4.406, 9.225, 11.376], [2.972, 5.532, 12.725], [5.058, 1.201, 6.117], [4.212, 9.364, 15.832], [3.952, 9.093, 5.719], [9.98, 10.429, 9.612], [4.401, 7.62, 5.183], [2.312, 8.982, 5.76], [0.42, 6.954, 6.897], [4.556, 7.113, 14.764], [8.428, 6.353, 7.395], [3.033, 3.881, 9.386], [5.656, 6.439, 7.206], [0.93, 9.671, 11.849], [4.059, 3.789, 8.058], [3.986, 2.099, 11.827], [3.366, 2.682, 10.441], [7.333, 3.308, 9.321], [4.502, 2.638, 5.666], [7.608, 0.792, 7.598], [0.862, 3.185, 7.594], [8.03, 2.126, 8.469], [6.276, 6.97, 11.059], [3.418, 7.96, 11.02], [10.463, 6.562, 10.703], [9.959, 5.845, 7.636], [2.048, 3.235, 6.494], [6.012, 8.553, 11.476], [10.395, 0.1, 8.031], [6.784, 6.933, 9.516], [1.39, 3.783, 9.021], [3.802, 5.15, 5.862], [4.448, 9.709, 9.742], [4.613, 0.551, 11.713], [8.996, 0.065, 7.169], [9.851, 5.448, 11.855], [2.762, 2.51, 14.489], [0.916, 9.347, 7.77], [7.641, 3.032, 14.215], [6.323, 2.516, 10.254], [4.967, 6.142, 11.531], [6.688, 1.162, 6.282], [1.423, 6.607, 11.29], [2.917, 7.122, 7.378], [7.356, 5.993, 11.913], [6.027, 8.643, 21.397], [3.93, 2.489, 20.756], [4.128, 7.79, 18.698], [6.774, 0.39, 24.88], [0.229, 4.55, 18.739], [0.655, 0.506, 15.382], [8.703, 6.167, 23.24], [1.538, 3.683, 20.167], [1.214, 3.036, 14.682], [9.968, 4.126, 22.499], [9.817, 5.858, 20.148], [8.04, 2.296, 18.77], [5.442, 4.157, 18.775], [2.097, 5.853, 15.445], [10.425, 10.264, 18.727], [5.29, 7.052, 20.285], [0.201, 2.496, 21.477], [5.301, 5.967, 23.75], [0.75, 8.875, 20.173], [5.62, 2.502, 21.954], [6.771, 5.773, 19.205], [3.614, 9.558, 23.708], [7.074, 9.91, 20.185], [10.386, 5.999, 22.026], [7.64, 7.745, 22.534], [4.257, 5.203, 20.171], [6.537, 3.009, 20.143], [1.75, 5.834, 18.094], [6.686, 4.968, 24.724], [9.096, 8.763, 17.964], [0.406, 7.668, 23.004], [5.534, 10.009, 23.689], [2.751, 8.919, 19.536], [8.693, 8.06, 20.84], [7.447, 2.833, 22.79], [6.234, 6.218, 21.975], [9.504, 3.031, 19.976], [3.396, 7.797, 21.193], [2.025, 2.63, 22.625], [1.44, 8.956, 17.736], [2.778, 0.702, 22.452], [6.099, 8.037, 23.86], [8.996, 2.954, 15.107], [8.397, 6.989, 19.024], [1.28, 1.054, 17.78], [6.419, 0.422, 22.072], [4.659, 4.254, 22.726], [9.215, 1.016, 17.596], [3.547, 6.698, 24.252], [2.997, 4.263, 21.533], [1.29, 3.49, 17.27], [2.92, 4.706, 16.827], [8.582, 9.424, 23.151], [9.926, 0.958, 22.595], [3.384, 0.006, 20.64], [8.938, 2.554, 24.829], [7.571, 7.114, 16.701], [1.874, 5.793, 22.217], [4.494, 1.444, 23.276], [0.002, 2.23, 16.348], [9.0, 0.069, 20.231], [8.216, 1.083, 23.71], [6.704, 3.125, 17.473], [10.219, 9.514, 21.879], [8.34, 4.21, 23.925], [9.653, 6.079, 17.718], [1.074, 1.008, 20.33], [3.567, 0.073, 18.13], [2.497, 7.826, 23.008], [1.492, 9.757, 22.756], [2.821, 1.635, 19.215], [2.336, 10.272, 16.388], [9.454, 8.62, 15.401], [6.96, 9.529, 16.302], [0.086, 9.694, 13.793], [3.851, 3.022, 18.072], [2.764, 2.056, 12.933], [8.409, 5.048, 16.131], [6.893, 1.609, 14.245], [4.771, 5.446, 17.258], [0.69, 7.114, 16.451], [6.628, 0.687, 18.769], [3.689, 3.767, 14.977], [3.302, 1.325, 15.469], [9.694, 7.99, 10.774], [6.956, 1.032, 11.802], [6.666, 8.264, 19.032], [5.38, 7.626, 16.873], [5.692, 0.995, 16.45], [4.946, 5.022, 13.529], [9.981, 5.857, 14.956], [1.016, 5.089, 13.67]]}, "structure_after_r2SCAN": {"cell_angstrom": [10.5, 10.5, 30.0], "elements": "Si O O Si Si Si Si O O Si Si O Si O O O O O O Si O O Si O O O O Si O Si O Si O O O O O O Si O O O Si O Si O Si Si O Si O Si Si O O Si O O O O O O O Si O Si O O O O O O O O O O Hf O O O O O O Hf Hf O Hf Hf Hf Hf O Hf O O Hf Hf Hf O O O O O O Hf Hf O O O O O O O Hf O O Hf O O O O O Hf O Hf O O O O O O O Hf O Hf O Hf Hf O O O Hf O Hf Hf O O Eu O O Eu O O Eu O O O O Pr O Eu Pr Eu O Eu", "tags": "11100111110010101000110110011010100010101011100001110010100110110111010111121121121111111211121121112122112111212211122121112212122112112111221111111111111111111111", "positions_angstrom": [[8.541, 9.049, 16.495], [3.137, 5.476, 9.901], [4.202, 9.438, 13.055], [3.596, 3.694, 6.51], [5.059, 10.08, 8.33], [8.416, 4.8, 11.642], [3.188, 6.458, 11.228], [9.041, 10.37, 12.102], [9.645, 3.939, 17.562], [3.927, 8.767, 14.462], [6.963, 6.134, 8.098], [6.933, 4.547, 8.388], [10.087, 9.69, 11.003], [4.485, 0.013, 5.12], [8.276, 3.507, 12.657], [4.47, 0.942, 7.634], [7.065, 4.566, 14.662], [0.477, 1.61, 7.777], [4.698, 9.013, 7.183], [1.615, 8.083, 6.969], [5.254, 3.118, 12.557], [10.288, 6.049, 9.228], [4.222, 6.594, 6.463], [2.285, 8.998, 14.864], [8.52, 4.087, 10.222], [10.227, 4.294, 7.12], [6.672, 10.283, 8.497], [4.467, 9.329, 11.365], [3.122, 5.615, 12.668], [5.058, 1.201, 6.117], [4.453, 9.682, 15.783], [3.952, 9.093, 5.719], [9.96, 10.474, 9.596], [4.401, 7.62, 5.183], [2.312, 8.982, 5.76], [0.42, 6.954, 6.897], [4.77, 7.4, 14.715], [8.428, 6.353, 7.395], [3.027, 3.969, 9.371], [5.656, 6.439, 7.206], [1.002, 9.805, 11.752], [4.059, 3.789, 8.058], [4.113, 2.234, 11.818], [3.413, 2.862, 10.5], [7.372, 3.323, 9.321], [4.502, 2.638, 5.666], [7.608, 0.792, 7.598], [0.862, 3.185, 7.594], [8.03, 2.126, 8.469], [6.32, 7.049, 10.979], [3.409, 8.074, 11.171], [10.488, 6.657, 10.695], [9.959, 5.845, 7.636], [2.048, 3.235, 6.494], [6.06, 8.608, 11.438], [10.395, 0.1, 8.031], [6.887, 6.999, 9.474], [1.39, 3.783, 9.021], [3.802, 5.15, 5.862], [4.422, 9.707, 9.728], [4.726, 0.703, 11.598], [8.996, 0.065, 7.169], [9.834, 5.574, 11.832], [3.028, 2.779, 14.498], [0.916, 9.347, 7.77], [7.891, 3.234, 14.255], [6.396, 2.577, 10.314], [4.991, 6.208, 11.309], [6.688, 1.162, 6.282], [1.438, 6.647, 11.348], [2.917, 7.122, 7.378], [7.315, 6.006, 11.895], [6.348, 9.075, 21.382], [4.238, 2.889, 20.749], [4.443, 8.177, 18.701], [7.111, 0.825, 24.837], [0.558, 4.96, 18.71], [0.957, 0.85, 15.447], [9.041, 6.602, 23.197], [1.852, 4.141, 20.16], [1.485, 3.311, 14.718], [10.305, 4.561, 22.456], [10.16, 6.281, 20.127], [8.364, 2.708, 18.764], [5.744, 4.564, 18.736], [2.32, 6.118, 15.359], [10.731, 10.633, 18.705], [5.618, 7.472, 20.27], [0.547, 2.934, 21.456], [5.639, 6.402, 23.707], [1.083, 9.315, 20.171], [5.947, 2.943, 21.922], [7.084, 6.175, 19.122], [3.951, 9.993, 23.665], [7.421, 10.313, 20.177], [10.726, 6.428, 22.0], [7.978, 8.18, 22.491], [4.593, 5.607, 20.14], [6.848, 3.432, 20.11], [2.069, 6.194, 18.026], [7.023, 5.403, 24.681], [9.401, 9.159, 17.952], [0.743, 8.102, 22.961], [5.871, 10.444, 23.647], [3.075, 9.317, 19.515], [9.002, 8.479, 20.804], [7.785, 3.268, 22.747], [6.569, 6.652, 21.932], [9.825, 3.43, 19.961], [3.744, 8.216, 21.176], [2.363, 3.065, 22.582], [1.746, 9.327, 17.751], [3.115, 1.136, 22.41], [6.437, 8.472, 23.817], [9.283, 3.209, 15.087], [8.716, 7.384, 19.01], [1.595, 1.412, 17.806], [6.756, 0.857, 22.03], [4.997, 4.688, 22.684], [9.528, 1.399, 17.616], [3.884, 7.133, 24.209], [3.322, 4.686, 21.506], [1.629, 3.829, 17.295], [3.198, 5.048, 16.75], [8.92, 9.859, 23.108], [10.264, 1.393, 22.552], [3.722, 0.401, 20.605], [9.276, 2.989, 24.786], [7.885, 7.53, 16.705], [2.212, 6.228, 22.174], [4.831, 1.879, 23.233], [0.317, 2.586, 16.381], [9.347, 0.464, 20.218], [8.553, 1.517, 23.668], [7.042, 3.528, 17.453], [10.563, 9.953, 21.868], [8.677, 4.644, 23.882], [9.936, 6.44, 17.723], [1.449, 1.455, 20.357], [3.886, 0.444, 18.103], [2.834, 8.26, 22.965], [1.83, 10.192, 22.713], [3.146, 2.018, 19.192], [2.618, 10.603, 16.386], [9.685, 9.033, 15.374], [7.221, 9.946, 16.341], [0.288, 10.119, 13.757], [4.206, 3.363, 18.053], [2.939, 2.181, 12.987], [8.571, 5.376, 16.164], [7.11, 1.83, 14.37], [5.05, 5.777, 17.198], [0.942, 7.478, 16.36], [6.964, 1.101, 18.787], [3.952, 4.045, 14.958], [3.605, 1.651, 15.522], [9.724, 8.084, 10.802], [7.01, 1.198, 11.97], [6.992, 8.664, 19.048], [5.663, 7.984, 16.84], [5.916, 1.383, 16.554], [5.187, 5.244, 13.435], [10.159, 6.193, 14.94], [1.114, 5.3, 13.572]]}, "notes_on_the_results": {"known_limit": "Where our DFT code holds a lanthanide's 4f shell in the core, it uses pslibrary's PAW files with an added f projector. That projector was set by agreement with VASP, so a repeat in VASP isn't wholly independent. "}, "run_times": ["melt and quench of 2 cells with the learned potential PET-MAD, 64 runs (164 atoms): 2,054 to 5,279 s each on 4 vCPUs (AMD EPYC, Intel Xeon).", "r²SCAN relaxation in VASP, 128 runs (164 atoms): 1,186 to 5,922 s each on 16 vCPUs (AMD EPYC, Intel Xeon).", "HSE06 single point in VASP, 4 runs (164 atoms): 1,214 to 2,394 s each on 16 vCPUs (AMD EPYC)."]}